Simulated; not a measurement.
{"formula": "Ba3UVS6", "space_group": "R-3c", "property": "lattice thermal conductivity", "of": {"temperature_K": 600}, "method": {"name": "the phonons' Boltzmann equation with three-phonon, four-phonon and isotope scattering but none by spins, and wave-like tunnelling between branches, on forces from r²SCAN+rVV10", "program": "The DFT code, phono3py 4.13 and FourPhonon 1.3, with our own scripts for the force constants", "known_error": "In our test of r²SCAN near 300 K on 7 crystals with such strongly damped phonons, it was typically a factor of 1.4 from the measured value, and mostly too low. None of those was a metal or a magnet, or held hydrogen."}, "notes": ["The crystal is taken as perfectly ordered, and any mixing of its elements on one kind of site, as in a solid solution, would usually lower the conductivity, and greatly if their masses differ widely.", "The conductivity is a mean over directions, for the perfect lattice as it is at 0 K, whether or not that survives to this temperature.", "The strongest bonds set the cubic forces' share, which says little of a loosely held atom.", "The carriers' medians are weighted by the heat that each mode carries, and that of the free path needn't be the product of the other two. These medians follow whichever modes still carry the heat, so more scattering can raise them.", "Branches are counted from the lowest at each wavevector.", "The phonons' mesh has 375 wavevectors, and a listed mode's share of the heat is that of all its equivalent wavevectors together. The modes nearest Γ also stand for the longer waves that the mesh misses, so their shares, and those of the lowest frequencies, depend on the mesh.", "Tunnelling between branches is in the conductivity, and is left out of the shares of the heat and of the medians.", "The heat capacity and the diffusivity too are the vibrations' alone.", "Wavevectors q are in the reciprocal axes of the conventional cell.", "The vibrations are calculated without spin–orbit coupling, which can shift them with such heavy atoms.", "The remaining notes are on the crystal's structure and ground state.", "A partly filled 5f shell has several states in r²SCAN, and a calculation can end in one that is up to 0.1 eV per atom above the lowest, with another gap and another ranking of the magnetic orders.", "The ground state's moments on uranium are the spins alone, without the orbital moments that spin–orbit coupling brings. The real moments on uranium, and their order, may be quite different, or they may vanish.", "r²SCAN puts the filled 5f levels of uranium too high and the empty ones too low, so the real gap may be much wider than r²SCAN's.", "r²SCAN+rVV10 can choose the wrong magnetic order, or give one to a crystal that really has none."], "caution": "Some of these results are doubtful; see the notes after them.", "values": {"conductivity_W_per_m_K": 1.0, "conductivity_by_axis_W_per_m_K": {"a": 0.9, "b": 0.9, "c": 1.2}, "isotopically_pure_conductivity_W_per_m_K": 1.0, "conductivity_in_100_nm_grains_W_per_m_K": 0.82, "conductivity_by_axis_within_one_100_nm_grain_W_per_m_K": {"a": 0.72, "b": 0.72, "c": 1.0}, "frequency_below_which_heat_is_carried_in_100_nm_grains_cm-1": {"50%": 43, "90%": 111}, "percent_of_heat_by_the_lowest_three_branches_in_100_nm_grains": 68, "lattice_thermal_diffusivity_mm2_per_s": 0.64, "isochoric_heat_capacity_MJ_per_m3_K": 1.59, "heat_carriers": {"median_free_path_nm": 19, "median_speed_km_per_s": 2.4, "median_lifetime_ps": 6.8, "percent_of_heat_capacity_that_carries_half_the_heat": 0.42}, "frequency_below_which_heat_is_carried_cm-1": {"50%": 35, "90%": 97}, "percent_of_heat_by_frequency_cm-1": {"0 to 20": 13, "20 to 40": 45, "40 to 60": 20, "60 to 80": 6, "80 to 100": 7, "100 to 120": 3, "120 to 140": 1, "140 to 160": 2, "over 160": 4}, "percent_of_heat_by_branch": {"1": 20, "2": 26, "3": 29, "4": 3, "5": 3, "6": 1, "7 to 66": 18}, "modes_that_carry_the_most_heat": [{"branch": 3, "at": "q = (1/5, 0, 0)", "equivalent_wavevectors": 6, "frequency_cm-1": 27, "speed_km_per_s": 4.1, "lifetime_ps": 17, "percent_of_heat": 8.2}, {"branch": 3, "at": "q = (0, 0, 1/5)", "equivalent_wavevectors": 2, "frequency_cm-1": 24, "speed_km_per_s": 4.9, "lifetime_ps": 33, "percent_of_heat": 5.7}, {"branch": 1, "at": "q = (1/5, 0, 0)", "equivalent_wavevectors": 6, "frequency_cm-1": 15, "speed_km_per_s": 2.3, "lifetime_ps": 31, "percent_of_heat": 4.9}, {"branch": 2, "at": "q = (0, 1/5, 1/5)", "equivalent_wavevectors": 6, "frequency_cm-1": 22, "speed_km_per_s": 2.6, "lifetime_ps": 24, "percent_of_heat": 3.8}, {"branch": 2, "at": "q = (1/5, 0, 1/5)", "equivalent_wavevectors": 6, "frequency_cm-1": 22, "speed_km_per_s": 2.6, "lifetime_ps": 23, "percent_of_heat": 3.5}, {"branch": 3, "at": "q = (1/5, 0, 1/5)", "equivalent_wavevectors": 6, "frequency_cm-1": 36, "speed_km_per_s": 4.3, "lifetime_ps": 8.2, "percent_of_heat": 3.5}, {"branch": 2, "at": "q = (1/5, 0, 0)", "equivalent_wavevectors": 6, "frequency_cm-1": 17, "speed_km_per_s": 2.6, "lifetime_ps": 18, "percent_of_heat": 3.4}, {"branch": 3, "at": "q = (0, 1/5, 1/5)", "equivalent_wavevectors": 6, "frequency_cm-1": 35, "speed_km_per_s": 4.2, "lifetime_ps": 6.9, "percent_of_heat": 2.8}], "heat_capacity_weighted_anharmonic_linewidth_percent_of_frequency": 4.9, "cubic_forces_at_classical_thermal_displacements_percent_of_harmonic": 26, "four_phonon_percent_of_heat_carrying_phonons_scattering": 8, "tunnelling_percent_of_conductivity": 21}, "structure": {"cell": {"a": 12.01, "c": 13.556}, "sites": [["Ba", "18e", 0.3779, 0, 0.25], ["U", "6a", 0, 0, 0.25], ["V", "6b", 0, 0, 0], ["S", "36f", 0.0247, 0.1782, 0.3855]], "relaxed_in": "r²SCAN+rVV10", "starting_structure": "a guess, made by putting other elements into another crystal's structure, and relaxing or resizing it with learned potentials"}, "ground_state": {"method": "r²SCAN+rVV10", "program": "dft", "energy_above_hull_meV_per_atom": 0, "magnetic_order": "antiferromagnetic"}, "notes_on_the_results": {"notes": ["The force constants were fitted to the forces in 32 randomly displaced supercells, with Born charges found by perturbation theory with PBEsol+U, on the crystal as relaxed in that, with a U of 4 eV on uranium and 2.4 eV on V.", "The forces are those of the antiferromagnetic state that was calculated, at 0 K. Its spins then have less symmetry than the crystal, so the fit averages the force constants over their domains, and misses the harmonic forces by 1.2%. Heat that the spins carry is left out, and so is their scattering of phonons. That scattering would lower the lattice's part, above all where the spins are disordered. In our test at 300 K, MnF₂, MnO and MnTe, and NiO and Fe₂O₃ with a U, came out at 0.7 to 1.4 times their measured conductivities, but Cr₂O₃ at 3.4 times.", "The conductivity would be 7% higher without four-phonon scattering, and unchanged in the relaxation-time approximation.", "Our own correction for the longest sound waves, which phono3py's mesh samples poorly, gives 14% of the conductivity.", "The grains' walls are taken to scatter every phonon. The conductivity in grains includes 0.21 W/(m K) of tunnelling, which was calculated again with the walls' scattering added to the modes' widths. The values by axis within one grain include tunnelling.", "Tunnelling isn't calculated again for the mean values without four-phonon scattering and with one isotope of each element, but is held at 0.21 W/(m K).", "By the fitted force constants, the lowest optical mode at Γ is 58 cm⁻¹, with 65% of its kinetic energy on U and 25% on Ba; and the lowest mode of the waves that double the cell, at q = (1/2, 0, 1/2), is 43 cm⁻¹, moving the atoms mostly perpendicular to c, with 44% of its kinetic energy on Ba, 38% on U and 15% on S. A mode can be low because its atoms are heavy, so these shares needn't show which atom is held most loosely.", "At 600 K its phonons are strongly damped. Heat then also shifts their frequencies, which is left out, and can change the value by a third or more.", "The fitted force constants give no imaginary phonon.", "Its stability wasn't tested further by a spectrum from frozen waves.", "The remaining notes are on the crystal's structure and ground state.", "A distortion to a lower symmetry shifts atoms by up to 0.02 Å, which is averaged out in the structure that is given.", "The ground state's band edges weren't searched for again with spin–orbit coupling, so its gap with that may be too wide."]}, "run_times": {"this_property": ["Drawing of randomly displaced supercells: 3 s on 4 vCPUs (AMD EPYC).", "r²SCAN+rVV10 single point, 25 runs (spin-polarised): from 3.0 min (220 atoms, 1 k-point) to 31 min (176 atoms, 2×2×2 k-mesh) on 16 vCPUs, summing to 7.4 h.", "r²SCAN+rVV10 single point, 11 runs (spin-polarised): from 9.9 min (176 atoms, 2×2×2 k-mesh) to 37 min (220 atoms, 2×2×2 k-mesh) on 32 vCPUs (Intel Xeon), summing to 3.9 h.", "PBEsol+U single point, 3 runs (44 atoms, spin-polarised): from 25 s (12 k-points) to 64 s (40 k-points) on 16 vCPUs, summing to 2.4 min.", "PBEsol+U search for the lowest filling of the orbitals (44 atoms, 4 k-points, spin-polarised, light settings): 3.6 min on 16 vCPUs (AMD EPYC).", "PBEsol+U relaxation (44 atoms, 12 k-points, spin-polarised, 6 steps): 2.2 min on 16 vCPUs (AMD EPYC).", "PBEsol+U single point with band energies, 3 runs (44 atoms, 40 k-points, spin-polarised): from 49 s (bands at 11 k-points) to 4.9 min (bands at 36 k-points) on 16 vCPUs, summing to 7.6 min.", "PBEsol+U DFPT permittivity and Born charges with their ground state (44 atoms, 16 k-points, 128-point k-mesh for the field's response in a reduced basis, spin-polarised): 25 min on 32 vCPUs (Intel Xeon).", "phono3py and FourPhonon, phonon Boltzmann transport with three-phonon scattering and randomly sampled four-phonon processes, after a fit of force constants to given forces (22 atoms, 375 three-phonon q-points): 7.2 min on 16 vCPUs (AMD EPYC).", "Together these used 263 vCPU-hours."]}}